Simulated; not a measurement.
{"formula": "Sr2GdTaO6", "space_group": "P2_1/c", "property": "refractive index and optical absorption", "method": {"name": "r²SCAN by independent particles, moved to HSE06's gap, without excitons, local fields, phonons or spin–orbit coupling", "program": "dft", "known_error": "We have no test on magnets, and in our tests on 54 other crystals with direct gaps over 1.2 eV, it missed the refractive index measured below the gap by 3% on average."}, "notes": ["In a magnet one shift for all transitions is crude, and those within an ion's own shell, which colour many such crystals, are missing. r²SCAN misplaces the f levels of Gd, so the transitions from or to them are unreliable.", "Spin–orbit coupling, which is left out, narrows the band gap by an estimated 0.07 eV, and may move the onsets by as much.", "The onsets share the error of HSE06's gap. In our tests on 35 oxides of early transition metals to which it gave over 4 eV, HSE06's gap was always wider than the measured one, mostly an edge of absorption, by 1.0 eV on average.", "The remaining notes are on the crystal's structure and ground state.", "In a wide-gap oxide of Ti, V, Nb, Ta, Mo or W, the gap in r²SCAN is typically 0 to 15% below the measured edge of absorption, by our tests.", "r²SCAN can choose the wrong magnetic order, or give one to a crystal that really has none."], "caution": "The crystal's structure or ground state is in some doubt; see the notes after the results.", "values": {"refractive_index_at_long_wavelengths": 1.97, "electronic_permittivity": 3.87, "refractive_index_at_589_nm": 2.0, "refractive_index_at_589_nm_by_polarisation": {"nearly perpendicular to the ab plane": 2.0, "along b": 2.0, "at 4° from a": 2.01}, "birefringence_at_long_wavelengths": 0.01, "birefringence_at_589_nm": 0.011, "abbe_number": 39, "onset_of_direct_absorption_at_1_per_μm_eV": 5.47, "onset_above_band_gap_eV": 0.18, "onset_of_direct_absorption_at_10_per_μm_eV": 5.93, "direct_absorption_at_589_nm_per_μm": 0, "efficiency_of_an_ideal_solar_cell_0.5_μm_thick_by_direct_absorption_percent": 0.0}, "structure": {"cell": {"a": 5.831, "b": 5.932, "c": 10.119, "beta": 124.95}, "sites": [["Sr", "4e", 0.259, 0.0398, 0.7494], ["Gd", "2a", 0, 0, 0], ["Ta", "2d", 0.5, 0, 0.5], ["O", "4e", 0.1819, 0.0278, 0.2679], ["O", "4e", 0.2697, 0.6929, 0.0434], ["O", "4e", 0.3588, 0.2261, 0.0484]], "relaxed_in": "r²SCAN", "starting_structure": "a calculated one from the Materials Project"}, "ground_state": {"method": "r²SCAN", "program": "dft", "energy_above_hull_meV_per_atom": 0, "magnetic_order": "ferromagnetic", "kind_of_order_is_decided_in_this_method": false}, "notes_on_the_results": {"notes": ["Every transition is moved up by 1.19 eV, which makes the least direct gap 5.30 eV, as in HSE06. That is also its band gap, to within 0.02 eV.", "The transition across r²SCAN's least direct gap, at Γ, is weak: its Kane energy 2|p|²/m is 0.65 eV, as a mean over polarisations. That is summed over the 2 transitions within about 0.03 eV of the lowest. The first transition at that point whose mean Kane energy is 1 eV or more lies 0.15 eV higher.", "Some polarisation reaches 1 per μm at 5.44 eV, and at 5.52 eV all of them do, a spread of 0.08 eV. The first polarisation lies along b and the last nearly perpendicular to the bc plane, 90° apart.", "Up to 12 eV, the mean ε₂, smoothed by 0.1 eV, has peaks of 5.8 at 7.0 eV and 4.3 at 9.9 eV.", "The remaining notes are on the crystal's structure and ground state.", "The magnetic order is undecided, since the lowest states are too close to rank with confidence.", "The gap depends on the order: in r²SCAN and on the same k-points, another state, with opposed spins and no net moment, has a gap that is 0.14 eV wider."]}, "run_times": {"this_property": ["HSE06 single point with band energies (20 atoms, 24 k-points, bands at 6 k-points, spin-polarised): 33 s on 16 vCPUs (AMD EPYC).", "r²SCAN single point with independent-particle optics (20 atoms, 150 k-points, 75-point k-mesh for the optics, 210 bands, k·p interpolation between the k-points, spin-polarised): 1.9 min on 16 vCPUs (Intel Xeon).", "r²SCAN single point with independent-particle optics (20 atoms, 150 k-points, 1 k-point for the optics, 90 empty bands, spin-polarised): 2.0 min on 16 vCPUs (Intel Xeon).", "Together these used 71 vCPU-minutes."]}}